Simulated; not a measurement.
{"material": "amorphous Sn₄₄In₃₉Ga₁₇ oxide", "family": "amorphous oxide semiconductors", "design": {"base": "Sn", "second": "Ga", "second_percent": 17, "third": "In", "third_percent": 39, "fourth": null, "fourth_percent": 0}, "nominal_atomic_percent": {"Ga": 6.25, "In": 14.34, "O": 63.24, "Sn": 16.18}, "method": "One cell of this glass, which learned potentials quenched from the melt and DFT then relaxed. One cell's values scatter about the glass's. Springs kept the hot anions from pairing. So fast a quench leaves more disorder than a real glass has, and the composition may really crystallise or unmix. VASP then calculated the cells in r²SCAN+rVV10 at one k-point, without spin. A learned potential proposes how the ions follow a strain or a field, and directions in which it slides are pinned. That can leave one cell's modulus a fifth too high. The moduli are Voigt's averages, an upper bound. Neighbours are counted within 1.32 times the cation's usual distance to its three nearest anions, and their means are over the cations. The mean bond length averages each kind of bond's median. The formation energy is from the elements' crystals and molecules, with no correction. The electrons' responses are plain r²SCAN's. The spectrum is of independent electrons on a finer mesh, with the empty bands raised by HSE06's shift. Tauc's line is fitted where α is 30,000 to 200,000 per cm, and no gap is given where it ends well below the cells' lowest transitions. The index is at 633 nm, from ε∞ in a finite field, with that spectrum's dispersion.", "check_against_measurements": {"summary": "Against measurements on dense films and bulk glasses of oxides and oxynitrides, this method's mean error, and its root-mean-square error in a change, were: density 1% low and 5% (45 cases); Young's modulus 18% low and 21% (29 cases); index 1% high and 3% (34 cases); dielectric constant κ 3% low and 37% (76 cases); Tauc gap 13% low and 23% (31 cases, and 1 with no value). Over amorphous materials of all sorts, they were 1% high and 2% for 50 bond lengths, and 1% high and 13% for 53 coordination numbers. No formation energy or thermal conductivity was compared.", "properties": {"density": {"bar": "met", "least_change_taken_as_resolved": "12%"}, "Young's modulus": {"bar": "missed, with an error in a change of 21% (23% among films), against a bar of 11% and 64% for predicting no change", "least_change_taken_as_resolved": "26%"}, "refractive index": {"bar": "missed, with an error in a change of 4.1% among films, against a bar of 3.5% and 19% for predicting no change", "least_change_taken_as_resolved": "7%"}, "dielectric constant κ": {"bar": "missed, with an error in a change of 37% (45% among films), against a bar of 15% and 90% for predicting no change", "least_change_taken_as_resolved": "57%"}, "mean bond length": {"bar": "missed, with an error in a change of 2.7% among films, against a bar of 2% and 22% for predicting no change", "least_change_taken_as_resolved": "4%"}, "mean coordination number": {"bar": "missed, with an error in a change of 13% (15% among films), against a bar of 10% and 69% for predicting no change", "least_change_taken_as_resolved": "17%"}}}, "atoms_in_the_cell": {"Ga": 6, "In": 14, "O": 62, "Sn": 16}, "density_g_per_cm3": 6.544, "youngs_modulus_gpa": 124.005, "mean_coordination": 5.639, "mean_bond_length_angstrom": 2.082, "formation_energy_ev_per_atom": -1.82, "bulk_modulus_gpa": 110.668, "shear_modulus_gpa": 47.213, "failures": [], "structure_from_the_learned_potential": {"cubic_cell_side_angstrom": 10.77, "positions_angstrom": {"Ga": [[6.539, 2.463, 4.875], [8.277, 8.686, 8.241], [0.334, 10.116, 4.263], [9.891, 2.939, 0.211], [3.717, 3.569, 1.989], [8.93, 7.656, 5.042]], "In": [[10.691, 0.278, 9.38], [8.922, 0.678, 2.695], [5.412, 9.106, 5.397], [1.749, 7.266, 5.104], [5.294, 1.052, 7.304], [5.376, 0.737, 1.896], [0.428, 7.93, 9.835], [4.621, 6.481, 0.349], [7.334, 0.475, 10.138], [0.252, 3.385, 3.423], [7.356, 3.544, 1.865], [9.238, 6.664, 1.969], [3.003, 1.236, 4.59], [2.29, 2.618, 9.718]], "O": [[4.046, 10.557, 8.576], [7.764, 10.428, 1.368], [1.818, 3.799, 8.021], [1.583, 1.206, 8.23], [1.172, 1.533, 3.39], [0.247, 7.078, 0.898], [8.534, 4.266, 0.076], [2.372, 10.029, 3.364], [7.798, 2.209, 6.237], [7.155, 7.274, 8.5], [3.116, 5.212, 0.72], [4.1, 2.734, 8.264], [9.402, 0.152, 4.618], [4.926, 5.314, 5.45], [10.005, 3.661, 7.735], [7.245, 4.198, 4.761], [10.184, 3.092, 5.248], [6.488, 0.052, 5.724], [3.883, 2.846, 0.222], [4.939, 7.891, 7.045], [6.517, 1.898, 8.77], [10.591, 5.295, 2.749], [9.974, 0.84, 7.436], [1.707, 9.596, 9.498], [3.813, 8.033, 4.721], [6.016, 5.054, 10.336], [7.367, 4.84, 7.709], [9.198, 1.417, 10.243], [7.443, 10.333, 8.25], [2.103, 4.051, 2.711], [2.212, 2.874, 5.669], [2.366, 5.788, 6.4], [7.834, 7.328, 0.445], [0.963, 1.427, 0.189], [5.715, 9.762, 0.225], [6.814, 7.167, 5.157], [8.35, 8.158, 3.175], [6.394, 2.123, 0.584], [9.669, 9.2, 9.355], [6.983, 1.772, 3.203], [5.429, 9.658, 3.03], [3.881, 10.707, 6.015], [3.948, 1.88, 2.865], [3.4, 0.17, 0.877], [5.424, 7.16, 2.261], [3.228, 8.185, 0.947], [5.329, 4.296, 2.519], [1.239, 0.257, 5.763], [0.011, 8.312, 4.671], [0.582, 3.985, 10.475], [10.688, 10.251, 2.319], [7.667, 5.455, 2.551], [8.65, 8.908, 6.429], [2.003, 8.381, 7.016], [9.466, 2.639, 2.051], [9.41, 6.008, 5.735], [1.698, 6.466, 9.086], [4.5, 5.347, 8.004], [4.869, 2.491, 5.688], [9.74, 6.348, 9.076], [4.22, 7.695, 9.483], [2.238, 6.963, 3.11]], "Sn": [[3.618, 8.48, 2.841], [6.099, 6.256, 6.941], [2.401, 10.287, 7.361], [7.868, 5.792, 9.693], [1.635, 0.427, 1.801], [0.384, 4.991, 8.706], [8.393, 0.239, 6.39], [5.441, 3.206, 9.763], [8.691, 4.181, 6.216], [3.597, 4.042, 6.614], [0.543, 2.237, 6.719], [6.109, 5.684, 3.803], [3.253, 6.993, 7.851], [6.868, 8.656, 1.751], [1.51, 5.754, 1.737], [3.779, 9.522, 10.268]]}}, "structure_relaxed_by_dft": {"cubic_cell_side_angstrom": 10.766, "positions_angstrom": {"Ga": [[6.533, 2.445, 4.869], [8.254, 8.69, 8.242], [0.346, 10.105, 4.259], [9.904, 2.942, 0.222], [3.718, 3.576, 1.98], [8.93, 7.653, 5.039]], "In": [[10.684, 0.278, 9.38], [8.917, 0.672, 2.691], [5.406, 9.104, 5.387], [1.745, 7.244, 5.097], [5.305, 1.04, 7.308], [5.369, 0.742, 1.892], [0.411, 7.926, 9.822], [4.628, 6.487, 0.349], [7.334, 0.484, 10.134], [0.253, 3.389, 3.429], [7.368, 3.544, 1.873], [9.238, 6.67, 1.964], [3.008, 1.243, 4.589], [2.299, 2.613, 9.715]], "O": [[4.043, 10.556, 8.574], [7.77, 10.418, 1.356], [1.813, 3.79, 8.021], [1.589, 1.203, 8.23], [1.173, 1.532, 3.387], [0.247, 7.094, 0.898], [8.534, 4.27, 0.078], [2.367, 10.022, 3.367], [7.802, 2.204, 6.235], [7.136, 7.272, 8.504], [3.126, 5.21, 0.716], [4.098, 2.729, 8.26], [9.404, 0.15, 4.615], [4.931, 5.297, 5.451], [9.994, 3.653, 7.753], [7.243, 4.19, 4.759], [10.189, 3.1, 5.258], [6.488, 0.059, 5.7], [3.893, 2.836, 0.217], [4.933, 7.886, 7.039], [6.531, 1.914, 8.76], [10.578, 5.291, 2.741], [9.973, 0.837, 7.438], [1.696, 9.591, 9.495], [3.811, 8.012, 4.72], [6.015, 5.059, 10.328], [7.365, 4.836, 7.713], [9.194, 1.424, 10.237], [7.414, 10.343, 8.236], [2.101, 4.047, 2.712], [2.21, 2.879, 5.665], [2.367, 5.773, 6.397], [7.814, 7.326, 0.445], [0.953, 1.454, 0.195], [5.706, 9.767, 0.228], [6.82, 7.163, 5.159], [8.343, 8.164, 3.177], [6.395, 2.131, 0.583], [9.642, 9.205, 9.369], [6.982, 1.759, 3.193], [5.422, 9.656, 3.027], [3.883, 10.696, 6.008], [3.948, 1.881, 2.864], [3.384, 0.182, 0.866], [5.419, 7.157, 2.27], [3.223, 8.189, 0.946], [5.336, 4.294, 2.521], [1.242, 0.262, 5.763], [0.009, 8.299, 4.669], [0.597, 4.021, 10.495], [10.683, 10.241, 2.303], [7.678, 5.456, 2.56], [8.65, 8.906, 6.432], [2.005, 8.377, 7.003], [9.464, 2.637, 2.057], [9.411, 5.998, 5.742], [1.693, 6.467, 9.075], [4.5, 5.338, 8.006], [4.863, 2.482, 5.687], [9.733, 6.344, 9.074], [4.211, 7.698, 9.479], [2.231, 6.944, 3.098]], "Sn": [[3.607, 8.468, 2.843], [6.098, 6.254, 6.94], [2.4, 10.282, 7.353], [7.865, 5.791, 9.691], [1.627, 0.428, 1.796], [0.387, 4.987, 8.706], [8.394, 0.238, 6.384], [5.447, 3.212, 9.752], [8.687, 4.17, 6.222], [3.603, 4.037, 6.607], [0.546, 2.237, 6.723], [6.113, 5.681, 3.802], [3.252, 6.988, 7.848], [6.864, 8.656, 1.755], [1.5, 5.74, 1.716], [3.772, 9.522, 10.264]]}}, "run_times": ["melt and quench on the learned potential PET-MAD-S 1.6, 6 runs (98 to 103 atoms): 2,195 to 6,760 s each on 16 vCPUs (AMD EPYC, Intel Xeon).", "r²SCAN+rVV10 relaxation in VASP, 6 runs (98 to 103 atoms): 743 to 5,333 s each on 16 vCPUs (AMD EPYC, Intel Xeon).", "r²SCAN response to a field in VASP, 4 runs (98 to 103 atoms): 1,195 to 3,296 s each on 16 vCPUs (AMD EPYC, Intel Xeon).", "r²SCAN+rVV10 force constants in VASP, 4 runs (98 to 103 atoms): 1,322 to 1,532 s each on 16 vCPUs (AMD EPYC, Intel Xeon).", "r²SCAN+rVV10 elastic constants in VASP, 6 runs (98 to 103 atoms): 2,263 to 3,334 s each on 16 vCPUs (AMD EPYC, Intel Xeon).", "HSE06 levels in VASP, 4 runs (98 to 103 atoms): 200 to 439 s each on 16 vCPUs (AMD EPYC, Intel Xeon).", "r²SCAN optical spectrum in VASP, 4 runs (98 to 103 atoms): 1,271 to 2,038 s each on 16 vCPUs (AMD EPYC, Intel Xeon)."]}